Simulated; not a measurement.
{"property": "hyperfine couplings of a paramagnetic defect, as ESR and ENDOR would see them", "host": "monoclinic HfO₂", "formula": "HfO2", "defect": "Ca on a site of Hf next to Ta on a site of Hf", "symbol": "Ca_Hf–Ta_Hf", "charge": 0, "spin_S": "1/2", "method": "Every coupling is calculated by DFT, and not measured, in the plane-wave PAW program VASP 6.6.1 (a patched build), with the tensors as in Szász, Hornos, Marsman and Gali (Phys. Rev. B 88, 075202). Each is under its method's name: the screened hybrid HSE06; DD-PBE0, an unscreened hybrid with a share of 1/ε∞ = 0.22 of exact exchange (with ε∞ from r²SCAN in our DFT code); the meta-GGA r²SCAN; or the GGA PBEsol. With less exact exchange a trapped carrier tends to spread further. The cell has 144 sites, on r²SCAN's lattice from our DFT code, with the Γ point alone, a cutoff of 400 eV and the PAW files Ca_sv_GW, Hf_sv, O and Ta_sv_GW. The starting structure and the spin came from an earlier search over sites, shapes and spins, in r²SCAN and HSE06 in our DFT code. HSE06 relaxed it at that spin, aiming at forces under 0.05 eV/Å. Each method was then made self-consistent at that one structure and spin, from HSE06's orbitals. The contact term includes VASP's perturbative term for the core's polarisation at O, which VASP finds with a GGA's potential in every method. It leaves out the frozen core's polarisation at Ca, Hf and Ta. No quadrupole coupling is given for Ta and Hf, as the field gradient there depends too much on the PAW file or on spin–orbit coupling. The calculation is scalar-relativistic, with no spin–orbit coupling, and so has no g shift and no orbital term. It has no vibrations either. Nuclear spins, moments and abundances are from EasySpin's table, after Stone (IAEA INDC(NDS)-0658 and 0650).", "lab_check": "For nuclei other than transition-metal guests' own, the method passed its check against 73 measured couplings of 45 centres: HSE06's median error in a coupling's size was 7%, with 65 within 30%. DD-PBE0's was 7%, r²SCAN's 10% and PBEsol's 19%. HSE06's median error in 16 measured quadrupole couplings' sizes was 8%, and 58 of 71 centres had the point group of their source's model. Signs weren't checked, and many of the measured values were read from abstracts or from others' tables. Another 8 measured centres have no finished calculation.", "known_error": "In tests in HSE06 on a few centres, the largest coupling of the atom with the most spin changed by up to 7% in a cell twice as large (5 centres, in SiC, AlN, Si₃N₄ and HfO₂), by up to 3% with a higher cutoff and finer grids (9 centres), and by under 1% when relaxed further (10). In the first two of those tests, weaker couplings changed by up to 11% and 6%. All of those were at the Γ point. For five more centres in smaller cells of InGaZnO₄, In₂O₃ and ZnO, three of them at a mean-value point, the higher cutoff and finer grids changed none by over 4%. In narrower gaps the spin reaches further, and the errors are larger: for Se⁺ in Si, in PBEsol, 512 sites on a mesh changed the nearest Si's coupling by about 20%, and a weaker one by over a factor of two. Each PAW file was tested on a few small radicals or free ions, against all-electron X2C in PySCF in the same functional, with the coupling's operator by our own code. Each isotope below has VASP's error in a for the worst test with s-like spin, and for the worst with pure p or d spin, whose a comes from polarisation alone, where there was such a test. Those errors are percentages of the all-electron HSE06 value, and a positive one lies on the side away from zero. With p or d spin, much of r²SCAN's and PBEsol's difference from HSE06 in a is this error in the core's treatment, so b and the atoms' spins compare the functionals more fairly. The field gradients weren't tested in that way. Quadrupole couplings of B, Zn, Ga, Ge and In may be somewhat off. Searching 61 defects again, with three times the random moves, found a lower state at 7 of their 183 stable charges (4%).", "definitions": "Couplings are for H = S·A·I, with the state's whole spin S, and include the sign of the isotope's magnetic moment. The isotropic part a is the contact term. The axial part b is half of the dipolar principal value of largest size, so an axial tensor has a + 2b along its axis and a − b across it. At g = 2, 28.0 MHz splits a line by 1 mT. Vzz is the electric field gradient's principal value of largest size, and η is |Vxx − Vyy|/|Vzz|. In the methods other than HSE06, b and Vzz are from the principal values whose axes lie nearest to HSE06's. An atom's spin is the net spin, in electrons, of all the space that is nearer to it than to any other atom, so a vacancy's is shared among its neighbours. The parts by angular momentum are those within its PAW sphere, which misses much of a diffuse orbital and can take in some of a neighbour's. Places are in Å from the defect's middle. They and the axes are in the Cartesian frame of the primitive cell below. A small v is a vacancy.", "notes": ["In the search this charge was never the lowest, at any Fermi level in the gap, so it would be seen only out of equilibrium, as after light or irradiation.", "No a is given in r²SCAN for Ta. In the other methods it may be well off too, through the PAW file. "], "structure_in_HSE06": {"in_words": "One Ca lies on a 7-fold site of Hf, with 7 O at 2.25 to 2.37 Å. One Ta lies on a 7-fold site of Hf, with 7 O at 1.87 to 2.24 Å. Those two atoms are 3.94 Å apart.", "atoms_as_element_x_y_z_spin": ["Ca -1.43 -1.34 0.23 0.01", "Ta 1.43 1.34 -0.23 0.00", "O -0.13 0.35 -0.50 0.00", "O 0.33 2.79 0.46 0.00", "O 0.76 1.96 -2.09 0.00", "O 2.09 -0.06 1.15 0.00", "O 2.98 2.40 -1.15 0.00", "O 2.51 -0.21 -1.41 0.00", "O 2.57 2.36 1.41 0.00", "O -2.16 -2.86 -1.29 0.00", "O -0.67 -0.62 2.26 0.01", "O -3.11 -0.10 1.30 0.00", "O -2.61 -2.94 1.47 0.00", "O 0.66 -2.36 0.55 0.60", "O -2.59 -0.18 -1.48 0.00", "O 2.55 -2.78 1.41 0.37"]}, "spin_on_all_atoms_by_element": {"HSE06": {"Ca": 0.01, "Hf": -0.03, "O": 1.01, "Ta": 0.0}, "DD-PBE0": {"Ca": 0.01, "Hf": -0.03, "O": 1.01, "Ta": 0.0}, "r²SCAN": {"Ca": 0.01, "Hf": -0.02, "O": 1.01, "Ta": 0.0}, "PBEsol": {"Ca": 0.01, "Hf": -0.01, "O": 1.0, "Ta": 0.0}}, "isotopes": {"⁴³Ca": {"I": "7/2", "γ/2π_MHz/T": -2.869, "Q_barn": -0.0408, "natural_abundance_percent": 0.135, "tests_on_radicals": {"with s-like spin": {"all_electron_a_in_HSE06_MHz": -299, "VASP's_error_percent": {"HSE06": 2, "r²SCAN": 3, "PBEsol": 3}}, "VASP's_error_in_b_in_HSE06_percent": -3}}, "¹⁸¹Ta": {"I": "7/2", "γ/2π_MHz/T": 5.163, "Q_barn": 3.17, "natural_abundance_percent": 99.988, "tests_on_radicals": {"with pure d spin": {"all_electron_a_in_HSE06_MHz": -978, "VASP's_error_percent": {"HSE06": 28, "r²SCAN": 41, "PBEsol": 19}}}}, "¹⁷O": {"I": "5/2", "γ/2π_MHz/T": -5.774, "Q_barn": -0.0256, "natural_abundance_percent": 0.038, "tests_on_radicals": {"with s-like spin": {"all_electron_a_in_HSE06_MHz": -275, "VASP's_error_percent": {"HSE06": 3, "r²SCAN": 15, "PBEsol": 6}}, "with pure p spin": {"all_electron_a_in_HSE06_MHz": -58.8, "VASP's_error_percent": {"HSE06": 5, "r²SCAN": 69, "PBEsol": 19}}, "VASP's_error_in_b_in_HSE06_percent": 2}}, "¹⁷⁷Hf": {"I": "7/2", "γ/2π_MHz/T": 1.728, "Q_barn": 3.37, "natural_abundance_percent": 18.6, "tests_on_radicals": {"with pure d spin": "none", "with s-like spin": {"all_electron_a_in_HSE06_MHz": 511, "VASP's_error_percent": {"HSE06": 10, "r²SCAN": 10, "PBEsol": 12}}, "VASP's_error_in_b_in_HSE06_percent": -7}}}, "about_the_shells": "No symmetry was imposed on the runs. The approximate point group has those of the crystal's operations that keep the nearby atoms within 0.07 Å (0.2 Å in a flexible network, if its bonds match), and the main spins and their couplings within 15%, in HSE06 or on a mesh if one was run. Spins and tensors are averaged over it, since the supercell and its k-point often have less symmetry than the defect. Where they split like nuclei by more than that, the group found is too low. A shell is the nuclei of one element that lie about as far from the defect's middle and whose principal values match within about 5% of the largest, by symmetry or by chance. Its values are their mean, and its place, neighbours and axis are those of one of them. Only the defect's own atoms, those with the most spin and the most strongly coupled are given, and none that lies nearly as close to the defect's image in the next cell. The values are for one frozen structure, whose spin can be gathered on fewer atoms than ESR finds. A real centre that hops or tunnels between like distortions shows their average, and one on another of the host's sites may differ.", "approximate_point_group": "C1", "shells": [{"nucleus": "⁴³Ca", "count": 1, "role": "the defect's own", "place_Å": "-1.43 -1.34 0.23", "from_the_nearest_atom_with_the_most_spin_Å": 2.35, "neighbours": "7 O at 2.25 to 2.37 Å", "spin_on_each_atom": {"HSE06": 0.015, "DD-PBE0": 0.015, "r²SCAN": 0.014, "PBEsol": 0.015}, "spin_in_its_sphere_in_HSE06": {"s": 0.004, "p": 0.004, "d": 0.006}, "isotropic_a_MHz": {"HSE06": -9.83, "DD-PBE0": -9.71, "r²SCAN": -9.36, "PBEsol": -7.04}, "axial_b_MHz": {"HSE06": -2.48, "DD-PBE0": -2.48, "r²SCAN": -2.58, "PBEsol": -2.49}, "principal_values_in_HSE06_MHz": [-14.8, -7.35, -7.35], "axis_of_b_in_HSE06": "0.85 -0.52 0.08", "quadrupole_coupling_eQVzz/h_MHz": {"HSE06": -3.41, "DD-PBE0": -3.39, "r²SCAN": -3.31, "PBEsol": -3.03}, "η_in_HSE06": 0.76}, {"nucleus": "¹⁸¹Ta", "count": 1, "role": "the defect's own", "place_Å": "1.43 1.34 -0.23", "from_the_nearest_atom_with_the_most_spin_Å": 3.85, "neighbours": "7 O at 1.87 to 2.24 Å", "spin_on_each_atom": {"HSE06": 0.0, "DD-PBE0": 0.0, "r²SCAN": -0.001, "PBEsol": -0.001}, "isotropic_a_MHz": {"HSE06": -0.42, "DD-PBE0": -0.36, "PBEsol": -1.08}, "axial_b_MHz": {"HSE06": 0.12, "DD-PBE0": 0.11, "r²SCAN": 0.11, "PBEsol": 0.09}, "principal_values_in_HSE06_MHz": [-0.55, -0.53, -0.2], "axis_of_b_in_HSE06": "0.09 0.98 -0.19"}, {"nucleus": "¹⁷O", "count": 1, "role": "the one with the most spin in HSE06", "place_Å": "0.66 -2.36 0.55", "neighbours": "2 Hf at 2.04 to 2.11 Å, 1 O at 2.12 Å and 1 Ca at 2.35 Å", "spin_on_each_atom": {"HSE06": 0.603, "DD-PBE0": 0.595, "r²SCAN": 0.565, "PBEsol": 0.502}, "spin_in_its_sphere_in_HSE06": {"s": 0.01, "p": 0.511}, "isotropic_a_MHz": {"HSE06": -46.9, "DD-PBE0": -44.0, "r²SCAN": -78.6, "PBEsol": -29.7}, "core's_part_of_a_in_HSE06_MHz": 82.6, "axial_b_MHz": {"HSE06": -96.1, "DD-PBE0": -94.9, "r²SCAN": -90.5, "PBEsol": -77.9}, "principal_values_in_HSE06_MHz": [-239, 50.2, 48.4], "axis_of_b_in_HSE06": "0.91 -0.14 0.38", "quadrupole_coupling_eQVzz/h_MHz": {"HSE06": -10.4, "DD-PBE0": -10.2, "r²SCAN": -9.45, "PBEsol": -7.94}, "η_in_HSE06": 0.27}, {"nucleus": "¹⁷O", "count": 1, "place_Å": "2.55 -2.78 1.41", "from_the_nearest_atom_with_the_most_spin_Å": 2.12, "neighbours": "1 O at 2.12 Å and 4 Hf at 2.21 to 2.36 Å", "spin_on_each_atom": {"HSE06": 0.365, "DD-PBE0": 0.368, "r²SCAN": 0.365, "PBEsol": 0.355}, "spin_in_its_sphere_in_HSE06": {"s": 0.011, "p": 0.314}, "isotropic_a_MHz": {"HSE06": -71.2, "DD-PBE0": -68.3, "r²SCAN": -85.9, "PBEsol": -50.4}, "core's_part_of_a_in_HSE06_MHz": 51.3, "axial_b_MHz": {"HSE06": -60.1, "DD-PBE0": -60.3, "r²SCAN": -59.7, "PBEsol": -55.9}, "principal_values_in_HSE06_MHz": [-191, -11.5, -10.7], "axis_of_b_in_HSE06": "0.90 -0.11 0.43", "quadrupole_coupling_eQVzz/h_MHz": {"HSE06": -5.73, "DD-PBE0": -5.77, "r²SCAN": -5.65, "PBEsol": -5.3}, "η_in_HSE06": 0.03}, {"nucleus": "¹⁷⁷Hf", "count": 1, "place_Å": "1.51 -4.00 -0.32", "from_the_nearest_atom_with_the_most_spin_Å": 2.04, "neighbours": "7 O at 2.02 to 2.36 Å", "spin_on_each_atom": {"HSE06": -0.016, "DD-PBE0": -0.015, "r²SCAN": -0.014, "PBEsol": -0.011}, "spin_in_its_sphere_in_HSE06": {"s": -0.001, "p": -0.001, "d": -0.015}, "isotropic_a_MHz": {"HSE06": -26.5, "DD-PBE0": -25.5, "r²SCAN": -23.0, "PBEsol": -17.9}, "axial_b_MHz": {"HSE06": -1.07, "DD-PBE0": -1.05, "r²SCAN": -1.0, "PBEsol": -0.92}, "principal_values_in_HSE06_MHz": [-28.6, -26.2, -24.6], "axis_of_b_in_HSE06": "0.24 0.53 0.81"}, {"nucleus": "¹⁷⁷Hf", "count": 1, "place_Å": "0.98 -1.67 2.51", "from_the_nearest_atom_with_the_most_spin_Å": 2.11, "neighbours": "7 O at 1.97 to 2.38 Å", "spin_on_each_atom": {"HSE06": -0.012, "DD-PBE0": -0.012, "r²SCAN": -0.011, "PBEsol": -0.008}, "spin_in_its_sphere_in_HSE06": {"s": -0.001, "d": -0.012}, "isotropic_a_MHz": {"HSE06": -24.2, "DD-PBE0": -23.2, "r²SCAN": -20.4, "PBEsol": -15.5}, "axial_b_MHz": {"HSE06": 1.61, "DD-PBE0": 1.64, "r²SCAN": 1.76, "PBEsol": 2.15}, "principal_values_in_HSE06_MHz": [-26.9, -24.8, -21.0], "axis_of_b_in_HSE06": "0.69 -0.15 0.70"}, {"nucleus": "¹⁷⁷Hf", "count": 1, "place_Å": "3.24 -4.33 2.85", "from_the_nearest_atom_with_the_most_spin_Å": 3.98, "neighbours": "7 O at 2.04 to 2.26 Å", "spin_on_each_atom": {"HSE06": 0.006, "DD-PBE0": 0.006, "r²SCAN": 0.006, "PBEsol": 0.007}, "spin_in_its_sphere_in_HSE06": {"p": 0.002, "d": 0.003}, "isotropic_a_MHz": {"HSE06": 7.49, "DD-PBE0": 7.47, "r²SCAN": 5.04, "PBEsol": 2.96}, "axial_b_MHz": {"HSE06": 3.16, "DD-PBE0": 3.24, "r²SCAN": 3.39, "PBEsol": 3.83}, "principal_values_in_HSE06_MHz": [13.8, 4.37, 4.29], "axis_of_b_in_HSE06": "0.10 -0.66 0.74"}, {"nucleus": "¹⁷⁷Hf", "count": 1, "place_Å": "3.65 -1.26 0.20", "from_the_nearest_atom_with_the_most_spin_Å": 3.2, "neighbours": "7 O at 2.03 to 2.23 Å", "spin_on_each_atom": {"HSE06": -0.003, "DD-PBE0": -0.003, "r²SCAN": -0.003, "PBEsol": -0.003}, "spin_in_its_sphere_in_HSE06": {"d": -0.003}, "isotropic_a_MHz": {"HSE06": -6.07, "DD-PBE0": -5.99, "r²SCAN": -6.77, "PBEsol": -6.38}, "axial_b_MHz": {"HSE06": -0.25, "DD-PBE0": -0.24, "r²SCAN": -0.29, "PBEsol": -0.22}, "principal_values_in_HSE06_MHz": [-6.57, -5.84, -5.8], "axis_of_b_in_HSE06": "0.57 0.65 -0.50"}], "agreement_between_methods": {"about": "Each is against HSE06. The overlap is 1 − Σ|s − s′|/Σ(|s| + |s′|) over all atoms, and is 1 where their spins are the same. The counts and the mean are over the shells above that have a principal value of 5 MHz or more in HSE06, and the mean is of the changes' sizes, in the principal value whose axis lies nearest to that of HSE06's largest. DD-PBE0 has nearly HSE06's share of exact exchange in this host, so their agreement is little test.", "DD-PBE0": {"overlap_of_the_atoms'_spins": 0.99, "shells_with_the_same_sign_of_a": "7 of 7", "same_strongest_shell": true, "mean_change_in_the_largest_principal_value_percent": 2}, "r²SCAN": {"overlap_of_the_atoms'_spins": 0.96, "shells_with_the_same_sign_of_a": "7 of 7", "same_strongest_shell": true, "mean_change_in_the_largest_principal_value_percent": 10}, "PBEsol": {"overlap_of_the_atoms'_spins": 0.89, "shells_with_the_same_sign_of_a": "7 of 7", "same_strongest_shell": true, "mean_change_in_the_largest_principal_value_percent": 21}}, "host_crystal": {"space_group": "P2_1/c", "primitive_cell_Å": ["5.1136 0.0000 -0.0068", "0.0000 5.1816 0.0000", "-0.8647 0.0000 5.2237"], "supercell_matrix": [[-1, 2, -1], [1, 2, 1], [2, -1, -1]], "nearest_image_Å": 12.4}, "run_times": ["a rough start in PBEsol or PBEsol+U, an HSE06 relaxation, and the couplings in HSE06 and then in the three other methods, in VASP (144 atoms): 8,678 s on 16 vCPUs (AMD EPYC)."]}